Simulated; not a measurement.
{"formula": "Ag2MnCl6", "space_group": "R-3", "property": "refractive index and optical absorption", "method": {"name": "r²SCAN+U+rVV10 by independent particles, moved to HSE06's gap, without excitons, local fields, phonons or spin–orbit coupling", "program": "dft", "known_error": "We have no test on magnets, and in our tests on 54 other crystals with direct gaps over 1.2 eV, it missed the refractive index measured below the gap by 3% on average."}, "notes": ["HSE06 can hold up moments and open a false gap in a compound that is really a metal, as many with one d electron or a mixed valence are.", "The onsets share the error of HSE06's gap. In our tests on 44 magnetic insulators of 3d metals, HSE06 missed the measured gap, mostly an edge of absorption, by 0.7 eV on average, and was usually too wide.", "Coordinates of k are in the reciprocal axes of the conventional cell.", "The remaining notes are on the crystal's structure and ground state.", "In our tests on five chlorides and bromides, the gap in r²SCAN with a U was up to 1.5 eV too narrow.", "r²SCAN+U+rVV10 can choose the wrong magnetic order, or give one to a crystal that really has none."], "caution": "Some of these results are doubtful; see the notes after them.", "structure": {"cell": {"a": 6.421, "c": 16.416}, "sites": [["Ag", "6c", 0, 0, 0.2375], ["Mn", "3a", 0, 0, 0], ["Cl", "18f", 0.0506, 0.315, 0.0809]], "relaxed_in": "r²SCAN+U+rVV10 (U = 1.7 eV on Mn)", "starting_structure": "a guess, made by putting other elements into another crystal's structure, and relaxing or resizing it with learned potentials"}, "values": {"refractive_index_at_long_wavelengths": 2.46, "electronic_permittivity": 6.03, "refractive_index_at_589_nm": 3.09, "refractive_index_at_589_nm_by_polarisation": {"across c": 3.07, "along c": 3.15}, "birefringence_at_long_wavelengths": 0.144, "birefringence_at_589_nm": 0.081, "abbe_number": null, "onset_of_direct_absorption_at_1_per_μm_eV": 1.59, "onset_above_band_gap_eV": 0.25, "onset_of_direct_absorption_at_10_per_μm_eV": 1.77, "direct_absorption_at_589_nm_per_μm": 18, "efficiency_of_an_ideal_solar_cell_0.5_μm_thick_by_direct_absorption_percent": 24.5}, "ground_state": {"method": "r²SCAN+U+rVV10", "program": "dft", "energy_above_hull_meV_per_atom": 47, "magnetic_order": "ferromagnetic"}, "notes_on_the_results": {"notes": ["Every transition is moved up by 0.93 eV, which makes the least direct gap 1.58 eV, as in HSE06. The band gap in HSE06 is 1.34 eV, and without a phonon or the flip of a spin nothing is absorbed between the two.", "The transition across r²SCAN+U+rVV10's least direct gap, at a point near k = (0.44, −0.22, 0.78), is weak: its Kane energy 2|p|²/m is 0.04 eV, as a mean over polarisations (0.05 across c and 0.01 along c). No transition at that point up to 3.0 eV higher has a mean Kane energy of 1 eV.", "The polarisations' onsets lie close together: their spread, from where one reaches 1 per μm to where all do, is 0.04 eV.", "Up to 9 eV, the mean ε₂, smoothed by 0.1 eV, has peaks of 7.3 at 2.2 eV, 4.4 at 3.7 eV, 2.7 at 5.6 eV and 1.8 at 7.4 eV.", "Light of 589 nm lies above the direct gap, so the index there is the real part of a complex one, which we haven't tested and which can change fast with the wavelength. The mean index doesn't rise from 656 nm to 486, where it is 3.28 and 1.71, so it has no Abbe number.", "Sunlight (AM1.5G) offers 35.0 mA/cm² above the band gap of 1.34 eV, of which a film 500 nm thick on a mirror, with no reflection at its front, absorbs 25.6 by direct transitions. With only the radiative loss of a perfect absorber with that gap, a film's efficiency would be 24.5%. That is as uncertain as the absorption near the edge.", "The shift exceeds the gap that it corrects, so the strength of the absorption near the edge is uncertain. Where that absorption is strong, the index is uncertain too, even at long wavelengths. In a magnet one shift for all transitions is crude, and those within an ion's own shell, which colour many such crystals, are missing. Local fields would lower the index and the absorption most for light polarised perpendicular to its layers. In our tests on four layered semiconductors, that index less the one within the layers was 0.2 to 0.6 too high, so a large birefringence may be half the real one, and a small one many times too small or of the wrong sign.", "The remaining notes are on the crystal's structure and ground state.", "The crystal's relaxation moved far from the starting structure."]}, "run_times": {"this_property": ["HSE06 single point with band energies (9 atoms, 50 k-points, bands at 3 k-points, spin-polarised): 45 s on 16 vCPUs (Intel Xeon).", "r²SCAN+U+rVV10 single point with independent-particle optics (9 atoms, 256 k-points, 92 bands, k·p interpolation between the k-points, spin-polarised): 30 s on 16 vCPUs (Intel Xeon).", "r²SCAN+U+rVV10 single point with independent-particle optics (9 atoms, 256 k-points, 1 k-point for the optics, 19 empty bands, spin-polarised): 52 s on 16 vCPUs (Intel Xeon).", "Together these used 34 vCPU-minutes."]}}